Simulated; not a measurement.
{"formula": "Hf2TiC2", "space_group": "C2/m", "property": "optical response and colour of a metal", "method": {"name": "r²SCAN", "program": "dft", "known_error": "In our tests on 21 metals, its reflectance near 633 nm missed the measured one by 4 percentage points in the median, but by 19 to 28 in copper, TiN and AuAl₂, and in an earlier test by 38 in VN."}, "notes": ["The spectrum is that of independent particles, without local fields or spin–orbit coupling. The free electrons' damping isn't calculated, but taken as 0.1 eV. The transitions between bands are smeared by 0.1 eV, and their lifetimes, which would smooth peaks and dips, are left out.", "A reflectance is a flat surface's at normal incidence, and the colour is that of its mirror reflection in daylight. They and ε are means over polarisations. The film is free-standing and has that mean ε, and the sunlight is AM1.5G. The sphere is far smaller than the wavelength, and a value for a range is a mean over photon energy.", "The lowest plasmon is taken as the first energy at which ε₁ rises through zero with an ε₂ under 2, or under 5 if that zero is sharp. The strongest peak of energy loss can lie far higher. Over 8 eV ε₁ often grazes zero, so the plasmon can be many eV wide, and another zero could have counted. Its energy hasn't been tested against measurement."], "structure": {"cell": {"a": 10.294, "b": 4.62, "c": 6.375, "beta": 112.37}, "sites": [["Hf", "4i", 0.016, 0, 0.251], ["Hf", "4i", 0.3318, 0, 0.9137], ["Ti", "4i", 0.347, 0, 0.4046], ["C", "4i", 0.1709, 0, 0.0887], ["C", "4i", 0.4957, 0, 0.7382]], "relaxed_in": "r²SCAN", "starting_structure": "a calculated one from the Alexandria database"}, "values": {"unscreened_plasma_energy_of_free_electrons_eV": 3.21, "least_unscreened_plasma_energy_over_polarisations_eV": 2.34, "polarisation_of_plasmon_and_onset": "in the direction in which the crystal conducts best", "lowest_plasmon_eV": 19.97, "interband_onset_eV": null, "reflectance_percent": {"450 nm": 40, "550 nm": 40, "633 nm": 43, "650 nm": 44}, "permittivity_at_633_nm": {"ε1": 2.2, "ε2": 13}, "interband_ε2": {"0.5 eV": 32, "0.75 eV": 30, "1 eV": 25, "1.25 eV": 24, "1.5 eV": 20, "2 eV": 12, "3 eV": 11, "5 eV": 8.2}, "colour_CIELAB": {"L*": 70, "a*": 1, "b*": 0, "C*": 1}, "sunlight_absorbed_by_an_opaque_piece_percent": 51, "daylight_through_a_10_nm_film_percent": 35, "width_of_hyperbolic_range_eV": 0.0, "absorption_of_a_small_sphere_in_water_um2_per_um3": {"400 to 700 nm": 16, "700 to 1350 nm": 6.7}, "mean_interband_ε2_from_800_to_2500_nm": 26}, "ground_state": {"method": "r²SCAN", "program": "dft", "energy_above_hull_meV_per_atom": 50, "magnetic_order": "none"}, "notes_on_the_results": {"notes": ["The free electrons' plasma energy is 3.21 eV (4.1 at 3° from a, 3.0 along b and 2.3 nearly perpendicular to the ab plane). The plasmon is given for light polarised in the direction in which the crystal conducts best. That polarisation's ε₁ first rises through zero at 1.38 eV, but with an ε₂ of 16 that is too damped to count as a plasmon. The lowest zero that is sharp, or has little loss, is the plasmon at 19.97 eV.", "For light polarised in the direction in which the crystal conducts best, the ε₂ of the transitions between bands is already over 1 at 0.3 eV, the lowest energy that is looked at, so no onset is given. A clear window, in which it stays under 1 just above the plasmon, is looked for only where the plasmon lies under 5 eV.", "At 633 nm, depending on the polarisation, the reflectance runs from 38 to 47%, a contrast of 9 points.", "The absorption of a small sphere of it in water has no strong, clear peak between 0.5 and 5 eV, but rises to 44 μm² per μm³ by 5 eV. The sphere's plasmon needs ε₁ near −3.5 and a small ε₂.", "From 5.89 eV to 8 eV, the highest that is looked at, ε₁ is negative for one polarisation and positive for another, and that is the widest of several such stretches. But to count as hyperbolic it has to be larger in size than ε₂ in both, and no such range is 0.05 eV wide. Within that stretch it comes nearest at 7.36 eV, where ε is −2.0 + 6.5i at 36° from c and 1.9 + 5.2i along b."]}, "run_times": {"this_property": ["r²SCAN single point with independent-particle optics (10 atoms, 480 k-points, 74 empty bands): 25 min on 16 vCPUs (AMD EPYC)."]}}